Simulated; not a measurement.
{"series": "A vacancy at the perfect screw dislocation (glide set) in diamond-cubic elements", "what_changes": "the host", "about": "These values are gathered from the members' own records, and the series may have further members that aren't given here. A pair of members is compared in the methods that have both. The methods disagree on it if two put it in opposite orders, each by more than any stated margin, and it's otherwise too close to tell if one is within that margin. Signs are counted likewise. A percentage is null where the mean size is within the margin. Agreement between methods doesn't show that they're right.", "quantities": [{"quantity": "the binding energy at the best place found, with the Fermi level at mid-gap unless a note says otherwise, in eV (positive for attraction)", "methods_and_checks": ["Plane-wave PAW DFT, on periodic arrays of dislocations 1 to 4 nm apart. r²SCAN relaxed the structures, and the other methods are single points. This kind of calculation missed its small check against measurements. In Si, r²SCAN binds neutral O 44% and neutral B 90% more strongly than measured, and neutral Au 53% more weakly, though measurements average over sites. A weaker check of sites, mostly against images of nitride alloys, passed with 9 of 10: in eight cases in GaN, AlN and diamond (four from one experiment) r²SCAN puts the solute on the observed side of the core, as its size alone would, and in GaN it picks the dislocation that gathers more Al, but not the one that gathers more Mg. Binding energies in other hosts, and the charge levels, are unchecked."], "members": [{"member": "Si", "note": "Its record lists doubts.", "r²SCAN": 2.45, "HSE06": 2.6, "dielectric-dependent r²SCAN hybrid": 2.57}, {"member": "Ge", "note": "Its charge is 0 at the core and −2 in the perfect crystal. Its Fermi level is 48% of the way up the gap. In r²SCAN the clean cell would itself take up charge at that Fermi level, so the neutral line isn't the true reference there. Its record lists other doubts.", "r²SCAN": 1.77, "HSE06": 1.9, "dielectric-dependent r²SCAN hybrid": 1.87}], "agreement": {"margin": 0.03, "all methods": {"on_each_member's_sign": {"agree": 2, "disagree": 0}, "on_each_pair's_order": {"agree": 1, "disagree": 0}}, "HSE06 against r²SCAN": {"on_each_member's_sign": {"agree": 2, "disagree": 0}, "on_each_pair's_order": {"agree": 1, "disagree": 0}, "mean_difference": 0.14, "mean_absolute_difference_as_percent_of_the_mean_size": 6.6, "mean_absolute_difference_in_changes_between_members_as_percent_of_their_mean_size": 2.9}, "dielectric-dependent r²SCAN hybrid against r²SCAN": {"on_each_member's_sign": {"agree": 2, "disagree": 0}, "on_each_pair's_order": {"agree": 1, "disagree": 0}, "mean_difference": 0.11, "mean_absolute_difference_as_percent_of_the_mean_size": 5.2, "mean_absolute_difference_in_changes_between_members_as_percent_of_their_mean_size": 2.9}}}]}